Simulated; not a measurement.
{"formula": "Ti6FeCo", "space_group": "Amm2", "property": "Bader charges", "method": {"name": "r²SCAN, with Bader's analysis of the density", "program": "our DFT code", "known_error": "In our tests on over 100 crystals, our DFT code's and VASP's mean charges of an element differed by 0.01 e in the median, and by about 0.3 e at most, in perchlorates, where our DFT code's match a calculation with all the electrons."}, "notes": ["Sites are numbered by element in the order of the structure's list, and are given only where an element's atoms differ by 0.05 e or more.", "A Bader charge is not an oxidation state: in a salt it's usually smaller, and in an alloy it also counts how the atoms share the space.", "Our own script averages the atoms' charges, and gives any maximum of the density on a bond between two like atoms of a non-metal or metalloid to those atoms.", "Electrons between the atoms, as in an electride, count as an atom's unless the density has a maximum there.", "The remaining notes are on the crystal's structure and ground state.", "r²SCAN puts the magnetic metals Cr, Fe and Co too low in energy beside many of their compounds, so one that has been made can seem unstable, most of all where that element is among its competing phases.", "r²SCAN can give a metal moments that are too large, or that the real one lacks, and can choose the wrong order."], "values": {"mean_charges_e": {"Ti": 0.7, "Fe": -2.11, "Co": -2.1}, "charges_of_unlike_sites_e": {"Ti1": 0.72, "Ti2": 0.72, "Ti3": 0.71, "Ti4": 0.67}, "mean_basin_volumes_Å3": {"Ti": 13.9, "Fe": 20.7, "Co": 20.3}}, "structure": {"cell": {"a": 8.228, "b": 2.974, "c": 10.159}, "sites": [["Ti", "2a", 0, 0, 0], ["Ti", "2b", 0.5, 0, 0.1336], ["Ti", "4c", 0.1927, 0, 0.6992], ["Ti", "4c", 0.3069, 0, 0.4336], ["Fe", "2a", 0, 0, 0.3042], ["Co", "2b", 0.5, 0, 0.8318]], "relaxed_in": "r²SCAN", "starting_structure": "a calculated one from the Open Quantum Materials Database"}, "ground_state": {"method": "r²SCAN", "program": "our DFT code", "energy_above_hull_meV_per_atom": 90, "magnetic_order": "antiferromagnetic"}, "run_times": {"this_property": ["Our DFT code, r²SCAN single point with Bader charges (16 atoms, 360 k-points, spin-polarised): 3.2 min on 16 vCPUs (AMD EPYC)."]}}